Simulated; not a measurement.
{"formula": "Zr3TiO8", "space_group": "I-42m", "property": "point defect", "of": {"defect": "Nb on Ti's site"}, "method": {"name": "HSE06 supercell at one k-point, with the atoms held where r²SCAN left them after a search in PBEsol, and corrected for its size", "program": "VASP 6.6.1, with our DFT code for the band gap and the permittivities, and pydefect 0.10.1 for the correction", "known_error": "Twenty donors' levels were 0.13 eV from measured ones on average, but the eight deeper than 0.1 eV were 0.3 off and the worst 1.2."}, "notes": ["Charges from +1 to −1 were calculated, in a supercell of 60 atoms whose images lie 9.5 Å apart. There, at one mean-value k-point, away from Γ, VASP relaxed seven defect structures with PBEsol, and then, with r²SCAN, the best at each charge that the defect held. A relaxation stops, often at its first step in the second functional, once it is predicted to gain under 4 meV more in the first or 8 meV in the second, and that gain is counted. One that runs out of steps may have up to 50 meV left. The size correction (after Kumagai and Oba) uses a static permittivity of 18 to 49 by axis.", "Only the nearest neighbours are listed, so longer bonds may be left out.", "In such a compound of Ti, HSE06's gap may be too wide as well as too narrow, and the levels' depths err with it.", "The remaining notes are on the crystal's structure and ground state.", "In a wide-gap oxide of Ti, V, Nb, Ta, Mo or W, the gap in r²SCAN is typically 0 to 15% below the measured edge of absorption, by our tests."], "caution": "Some of these results are doubtful; see the notes after them.", "structure": {"cell": {"a": 5.041, "c": 10.462}, "sites": [["Zr", "2a", 0, 0, 0], ["Zr", "4d", 0, 0.5, 0.25], ["Ti", "2b", 0, 0, 0.5], ["O", "8i", 0.2073, 0.2073, 0.1572], ["O", "8i", 0.2222, 0.2222, 0.4085]], "relaxed_in": "r²SCAN", "starting_structure": "a calculated one from the Materials Project"}, "values": {"host_band_gap_eV": 5.13, "stable_charges": [1, 0], "transition_levels": [{"charges": "+1/0", "above_valence_band_eV": 4.04, "below_conduction_band_eV": 1.09}]}, "ground_state": {"method": "r²SCAN", "program": "our DFT code", "energy_above_hull_meV_per_atom": 22, "magnetic_order": "none"}, "notes_on_the_results": {"notes": ["VASP then ran HSE06 on two of the defect's structures and on the perfect cell, with the atoms held. Those are the states that were stable in r²SCAN or might become so, and the hybrid hasn't tested any other charge. The valence-band top is the perfect cell's highest level, moved by r²SCAN's step from its k-point to the true top, and the gap of 5.1 eV is HSE06's by our DFT code.", "As the Fermi level rises through the gap, the defect's charge goes from +1 to 0. (+1/0) lies 4.04 eV above the valence-band top and 1.09 eV below the conduction-band bottom. No negative state was found to be stable in the gap.", "Counting from the valence-band top, the study from r²SCAN's energies, in the same gap, has (+1/0) at 4.15 eV.", "At a charge of +1, it has 4 O at 1.90 Å, where Ti had 4 O at 1.85 Å. At a charge of 0, with one unpaired electron and 92% of the atoms' spin on one Nb, it has 4 O at 1.99 Å, where Ti had 4 O at 1.85 Å.", "Where Nb has a partly filled d or f shell, its levels are less sure, since its structures and spins are r²SCAN's, and a hybrid too can misplace such a shell. At a charge of −1 the extra electrons spread widely from each of the search's usual starting structures that settled in PBEsol, whose conduction band lies too low. A DX centre isn't ruled out."]}, "run_times": {"this_property": ["Our DFT code, r²SCAN single point (12 atoms, 75 k-points): 4 s on 4 vCPUs (AMD EPYC 9R45).", "Our DFT code, HSE06 single point with band energies (12 atoms, 75 k-points, bands at 6 k-points): 58 s on 16 vCPUs (AMD EPYC).", "Our DFT code, r²SCAN single point with band energies (12 atoms, 147 k-points, bands at 4 k-points): 7 s on 4 vCPUs (AMD EPYC).", "Our DFT code, r²SCAN DFPT Γ-point phonons, permittivity and Born charges with their ground state (12 atoms, 75 k-points, further k-points of its own for the field's response): 16 s on 16 vCPUs (Intel Xeon).", "pydefect, finite-size charge corrections, 7 runs: 2 to 4 s each on 4 vCPUs (AMD EPYC), summing to 17 s.", "Its runs, timed or not, include those on the perfect crystal, and the semilocal search for the defect's structures."]}}